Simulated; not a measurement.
{"formula": "Ti3Ni7As4", "space_group": "C2/m", "property": "band gap", "method": {"name": "HSE06, without phonons or spin–orbit coupling", "program": "dft", "known_error": "In our tests HSE06 closed several narrow gaps, of up to 0.3 eV, and an optical one of 0.75 eV. A zero can also be false where the real crystal has a lower symmetry."}, "structure": {"cell": {"a": 13.829, "b": 3.698, "c": 8.619, "beta": 124.81}, "sites": [["Ti", "2a", 0, 0, 0], ["Ti", "4i", 0.3226, 0, 0.3295], ["Ni", "2c", 0, 0, 0.5], ["Ni", "4i", 0.1672, 0, 0.4363], ["Ni", "4i", 0.3119, 0, 0.9838], ["Ni", "4i", 0.4839, 0, 0.6862], ["As", "4i", 0.1073, 0, 0.8232], ["As", "4i", 0.3416, 0, 0.7492]], "relaxed_in": "r²SCAN", "starting_structure": "a guess, made by putting other elements into another crystal's structure, and relaxing or resizing it with learned potentials"}, "values": {"band_gap_eV": 0.0}, "ground_state": {"method": "r²SCAN", "program": "dft", "energy_above_hull_meV_per_atom": 12, "band_gap_eV": 0.0, "magnetic_order": "none"}, "run_times": {"this_property": ["HSE06 single point with band energies (14 atoms, 108 k-points, bands at 14 k-points): 3.4 min on 16 vCPUs (Intel Xeon)."]}}